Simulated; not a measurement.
{"formula": "HfNiSb", "space_group": "F-43m", "property": "orbital make-up of the electronic states", "method": {"name": "r²SCAN, with Löwdin's projections of the states", "program": "our DFT code", "known_error": "In our tests on 61 crystals, our DFT code and VASP agreed within 0.05 eV on a centre and 1 point on a share nine times in ten, but another choice of orbitals often changes a share by 10 to 60% of itself, and typically moves a centre by 0.1 eV, or by 0.3 for an early metal's d and 0.7 for a metal's p."}, "notes": ["Our DFT code projects the states on free atoms' orbitals, made orthogonal by Löwdin's method, and our own script averages over energy, so counts and shares are approximate.", "A shell's centre is the mean energy of the middle 80% of its filled states, over all its element's atoms, and its marks are the means around their 10% and 90% points. Its count includes its share of the bonds, so a formally empty shell has one too.", "Energies are from the Fermi level, and states are counted down to −12 eV, or −17 for Hf 5d, Sb 5s and Sb 5p. A shell may have gaps between its marks, so its centre is a mean and needn't be a level. Weight in a distant band can pull a mark far out, and the centre too.", "Densities of states are of both spins, and are converged to about 5%, except beside narrow peaks and in dips. Those at the Fermi level are averaged over about 0.1 eV, so beside a steep edge they take in its tail.", "The rest of the states lies in shells that aren't named, such as most elements' outer s, or in no orbital, as between the atoms. Most metals' empty p shells aren't projected on, so their neighbours' counts and shares take in part of that weight.", "These states are calculated without spin–orbit coupling, which would split Hf 5d and Sb 5p."], "values": {"filled_shells": {"Hf 5d": {"electrons_per_atom": 3.2, "centre_eV": -3.66, "lower_mark_eV": -8.0, "upper_mark_eV": -0.7}, "Ni 3d": {"electrons_per_atom": 8.9, "centre_eV": -3.39, "lower_mark_eV": -4.8, "upper_mark_eV": -2.4}, "Sb 5s": {"electrons_per_atom": 1.5, "centre_eV": -11.59, "lower_mark_eV": -12.4, "upper_mark_eV": -8.7}, "Sb 5p": {"electrons_per_atom": 3.7, "centre_eV": -5.01, "lower_mark_eV": -7.0, "upper_mark_eV": -2.5}}, "states_at_the_fermi_level_per_eV_per_atom": 0.49, "mean_states_per_eV_per_atom_in_ranges_from_the_fermi_level": {"−1.5 to 0 eV": 0.22, "−0.3 to 0 eV": 0.46, "0 to 0.3 eV": 0.53, "0 to 1.5 eV": 1.09}, "shares_at_the_fermi_level_percent": {"Hf 5d": 55, "Ni 3d": 26, "Sb 5p": 11, "Sb 5s": 1, "the rest": 8}, "states_at_the_fermi_level_per_eV_per_atom_of_its_element": {"Hf 5d": 0.8, "Ni 3d": 0.38, "Sb 5s": 0.015, "Sb 5p": 0.16}}, "structure": {"cell": {"a": 6.074}, "sites": [["Hf", "4a", 0, 0, 0], ["Ni", "4c", 0.25, 0.25, 0.25], ["Sb", "4b", 0.5, 0.5, 0.5]], "relaxed_in": "r²SCAN", "starting_structure": "a calculated one from the Alexandria database"}, "ground_state": {"method": "r²SCAN", "program": "our DFT code", "energy_above_hull_meV_per_atom": 74, "magnetic_order": "none"}, "notes_on_the_results": {"notes": ["Within 1.5 eV of the Fermi level the density of states, per eV and atom and averaged over about 0.1 eV, is highest (1.88) at +1.35 eV. Unaveraged, it is under 0.002, as in a gap or a very light band, from about −1.83 to −1.08 eV."]}, "run_times": {"this_property": ["Our DFT code, r²SCAN single point with density of states (3 atoms, 10×10×10 k-mesh, 19×19×19 k-mesh for the density of states): 33 s on 4 vCPUs (Intel Xeon)."]}}